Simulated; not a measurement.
{"material": "amorphous Al₀.₇Si₀.₃O₁.₂N₀.₃ on 4H-SiC", "family": "amorphous insulators on GaN and silicon carbide", "design": {"channel": "4H-SiC", "host": "Al", "guest": "Si", "share": 0.3, "nitrogen": 0.2}, "what": "one periodic stack of amorphous Al₀.₇Si₀.₃O₁.₂N₀.₃ and 4H-SiC(0001), with two interfaces", "formula": "Al32C120H24N16O64Si134", "method": "Quenched from the melt with the learned potential PET-MAD, and partly relaxed in r²SCAN with the channel's inner planes held. The barriers use this stack's line-up, HSE06 edges for the channel, and dielectric-dependent PBE0 edges for the vibrating glass. The channel is two mirrored halves, whose backs are capped with hydrogen and face each other across a gap.", "check_against_measurements": {"summary": "Barriers for holes were compared with 18 photoemission values from three groups, mostly of simple oxides on GaN. A change of insulator within one group's values was 0.63 eV off, against 1.03 eV for predicting no change, but among the metal oxides alone it was hardly better than predicting no change. Barriers for electrons failed the same check (1.6 eV off, no better than no change), and oxynitrides, the interface's own dipole and the other properties are unchecked.", "properties": {"barrier for holes": {"bar": "missed, with an error in a change of 0.63 eV, where 0.5 was allowed and predicting no change gives 1.03", "least_change_taken_as_resolved": "0.65 eV"}}, "failed": {"barrier for electrons": "an error in a change of 1.63 eV, against a bar of 0.50 and 1.60 for predicting no change"}}, "known_limit": "Against 12 measured cases on GaN and SiC, ten of this method's conduction edges were within about 0.8 eV, as often high as low. MgO's was about 3 eV too low, and that of an oxide of Al and Ti 1.5 eV too high. So a change in the barrier for electrons between insulators was no better than predicting none.", "caveats": ["By our own rule, a cell is partly crystallised if its cations' strongest Bragg peak is over half a perfect crystal's. Glassy ones have 0.15 to 0.4 of it, and some lie between.", "The hybrid's gaps of these glasses can miss those of real films by about 2 eV either way. Silica's is 9.9 eV against a measured 8.9 (Afanas'ev and Stesmans, 2000), and MgO's barriers on GaN are 2.3 eV for holes and 0.1 for electrons, against a measured 1.2 and 2.8 (Supardan and colleagues, 2019)."], "against_photoemission": "This very pair wasn't compared. In the check's Al₂O₃ on 4H-SiC, the insulator's conduction edge over the channel's valence edge is 0.82 eV below one group's measured value, and the barrier for holes is 0.71 eV above one group's measured value. Nitrogen moves the valence edge, and this design may miss by another amount.", "quench_ps": 13.8, "partly_crystallised": false, "strongest_bragg_peak_of_the_cations": 0.184, "barriers_ev": {"electrons": 1.818, "holes": 1.521}, "r2scan_gap_at_one_k_point_ev": 1.738, "largest_force_left_ev_angstrom": 0.152, "structure_from_learned_potential": {"lattice_angstrom": [[9.228, 5.328, 0.0], [-9.228, 5.328, 0.0], [0.0, 0.0, 44.756]], "sites_fractional": [["Si", 0.004, 0.5057, 0.6119], ["Si", 0.1754, 0.8371, 0.6115], ["Si", 0.0001, 0.9978, 0.6151], ["Si", 0.1649, 0.3361, 0.6139], ["Si", 0.3388, 0.6702, 0.6108], ["Si", 0.3342, 0.1623, 0.6144], ["Si", 0.502, 0.5066, 0.6127], ["Si", 0.6688, 0.8379, 0.6114], ["Si", 0.5051, 0.005, 0.6106], ["Si", 0.6686, 0.3394, 0.6133], ["Si", 0.8359, 0.6675, 0.6135], ["Si", 0.8384, 0.172, 0.6108], ["C", 0.1722, 0.6703, 0.5977], ["C", 0.337, 0.0027, 0.5972], ["C", 0.1678, 0.1673, 0.601], ["C", 0.3343, 0.501, 0.5989], ["C", 0.5032, 0.836, 0.5971], ["C", 0.4981, 0.3353, 0.6], ["C", 0.6694, 0.6706, 0.5985], ["C", 0.8365, 0.0023, 0.5986], ["C", 0.6714, 0.1729, 0.5982], ["C", 0.8359, 0.5026, 0.5982], ["C", 0.0045, 0.8342, 0.5999], ["C", 0.0024, 0.3376, 0.5978], ["Si", 0.1675, 0.6675, 0.5556], ["Si", 0.3336, 0.0006, 0.5556], ["Si", 0.1669, 0.1666, 0.5573], ["Si", 0.3334, 0.4996, 0.5561], ["Si", 0.5004, 0.8336, 0.5554], ["Si", 0.499, 0.3335, 0.5568], ["Si", 0.6671, 0.6672, 0.5561], ["Si", 0.834, 0.0001, 0.5561], ["Si", 0.6677, 0.1683, 0.5559], ["Si", 0.8336, 0.5003, 0.5563], ["Si", 0.0007, 0.8334, 0.5567], ["Si", 0.0001, 0.3339, 0.5559], ["C", 0.1667, 0.5, 0.5421], ["C", 0.3333, 0.8333, 0.5421], ["C", 0.1667, 1.0, 0.5421], ["C", 0.3333, 0.3333, 0.5421], ["C", 0.5, 0.6667, 0.5421], ["C", 0.5, 0.1667, 0.5421], ["C", 0.6667, 0.5, 0.5421], ["C", 0.8333, 0.8333, 0.5421], ["C", 0.6667, 1.0, 0.5421], ["C", 0.8333, 0.3333, 0.5421], ["C", 0.0, 0.6667, 0.5421], ["C", 0.0, 0.1667, 0.5421], ["Si", 0.1667, 0.5, 0.4998], ["Si", 0.3333, 0.8333, 0.4998], ["Si", 0.1667, 1.0, 0.4998], ["Si", 0.3333, 0.3333, 0.4998], ["Si", 0.5, 0.6667, 0.4998], ["Si", 0.5, 0.1667, 0.4998], ["Si", 0.6667, 0.5, 0.4998], ["Si", 0.8333, 0.8333, 0.4998], ["Si", 0.6667, 1.0, 0.4998], ["Si", 0.8333, 0.3333, 0.4998], ["Si", 0.0, 0.6667, 0.4998], ["Si", 0.0, 0.1667, 0.4998], ["C", 0.1667, 0.6667, 0.4857], ["C", 0.3333, 0.0, 0.4857], ["C", 0.1667, 0.1667, 0.4857], ["C", 0.3333, 0.5, 0.4857], ["C", 0.5, 0.8333, 0.4857], ["C", 0.5, 0.3333, 0.4857], ["C", 0.6667, 0.6667, 0.4857], ["C", 0.8333, 0.0, 0.4857], ["C", 0.6667, 0.1667, 0.4857], ["C", 0.8333, 0.5, 0.4857], ["C", 0.0, 0.8333, 0.4857], ["C", 0.0, 0.3333, 0.4857], ["Si", 0.1667, 0.6667, 0.4435], ["Si", 0.3333, 0.0, 0.4435], ["Si", 0.1667, 0.1667, 0.4435], ["Si", 0.3333, 0.5, 0.4435], ["Si", 0.5, 0.8333, 0.4435], ["Si", 0.5, 0.3333, 0.4435], ["Si", 0.6667, 0.6667, 0.4435], ["Si", 0.8333, 0.0, 0.4435], ["Si", 0.6667, 0.1667, 0.4435], ["Si", 0.8333, 0.5, 0.4435], ["Si", 0.0, 0.8333, 0.4435], ["Si", 0.0, 0.3333, 0.4435], ["C", 1.0, 0.5, 0.4296], ["C", 0.1667, 0.8333, 0.4296], ["C", 0.0, 0.0, 0.4296], ["C", 0.1667, 0.3333, 0.4296], ["C", 0.3333, 0.6667, 0.4296], ["C", 0.3333, 0.1667, 0.4296], ["C", 0.5, 0.5, 0.4296], ["C", 0.6667, 0.8333, 0.4296], ["C", 0.5, 1.0, 0.4296], ["C", 0.6667, 0.3333, 0.4296], ["C", 0.8333, 0.6667, 0.4296], ["C", 0.8333, 0.1667, 0.4296], ["Si", 1.0, 0.5, 0.3873], ["Si", 0.1667, 0.8333, 0.3873], ["Si", 0.0, 0.0, 0.3873], ["Si", 0.1667, 0.3333, 0.3873], ["Si", 0.3333, 0.6667, 0.3873], ["Si", 0.3333, 0.1667, 0.3873], ["Si", 0.5, 0.5, 0.3873], ["Si", 0.6667, 0.8333, 0.3873], ["Si", 0.5, 1.0, 0.3873], ["Si", 0.6667, 0.3333, 0.3873], ["Si", 0.8333, 0.6667, 0.3873], ["Si", 0.8333, 0.1667, 0.3873], ["C", 0.1667, 0.6667, 0.3732], ["C", 0.3333, 0.0, 0.3732], ["C", 0.1667, 0.1667, 0.3732], ["C", 0.3333, 0.5, 0.3732], ["C", 0.5, 0.8333, 0.3732], ["C", 0.5, 0.3333, 0.3732], ["C", 0.6667, 0.6667, 0.3732], ["C", 0.8333, 0.0, 0.3732], ["C", 0.6667, 0.1667, 0.3732], ["C", 0.8333, 0.5, 0.3732], ["C", 0.0, 0.8333, 0.3732], ["C", 0.0, 0.3333, 0.3732], ["H", 0.1667, 0.6667, 0.3493], ["H", 0.3333, 0.0, 0.3493], ["H", 0.1667, 0.1667, 0.3493], ["H", 0.3333, 0.5, 0.3493], ["H", 0.5, 0.8333, 0.3493], ["H", 0.5, 0.3333, 0.3493], ["H", 0.6667, 0.6667, 0.3493], ["H", 0.8333, 0.0, 0.3493], ["H", 0.6667, 0.1667, 0.3493], ["H", 0.8333, 0.5, 0.3493], ["H", 0.0, 0.8333, 0.3493], ["H", 0.0, 0.3333, 0.3493], ["Si", 0.9953, 0.4983, 0.998], ["Si", 0.1654, 0.8309, 0.0006], ["Si", 0.0032, 0.0069, 0.0002], ["Si", 0.1658, 0.3343, 0.0018], ["Si", 0.3334, 0.6679, 0.0012], ["Si", 0.331, 0.1648, 0.0019], ["Si", 0.4964, 0.503, 0.0028], ["Si", 0.6753, 0.8381, 0.9981], ["Si", 0.496, 0.9987, 0.998], ["Si", 0.6621, 0.3345, 0.9991], ["Si", 0.8296, 0.665, 0.0011], ["Si", 0.8309, 0.1705, 0.9971], ["C", 0.1638, 0.6636, 0.0139], ["C", 0.3315, 0.9988, 0.0146], ["C", 0.1686, 0.1699, 0.0154], ["C", 0.3306, 0.502, 0.015], ["C", 0.5029, 0.8354, 0.0124], ["C", 0.4977, 0.3343, 0.0142], ["C", 0.6655, 0.6685, 0.0148], ["C", 0.8352, 0.0063, 0.0131], ["C", 0.6625, 0.1668, 0.0123], ["C", 0.8304, 0.4986, 0.0137], ["C", 0.9985, 0.8341, 0.0129], ["C", 0.998, 0.3339, 0.0131], ["Si", 0.1657, 0.6655, 0.0562], ["Si", 0.3333, 0.9997, 0.0565], ["Si", 0.1668, 0.167, 0.057], ["Si", 0.3327, 0.5006, 0.0571], ["Si", 0.5012, 0.8344, 0.0556], ["Si", 0.5003, 0.3333, 0.0566], ["Si", 0.6668, 0.6676, 0.0566], ["Si", 0.8334, 0.0016, 0.0556], ["Si", 0.6659, 0.1664, 0.0554], ["Si", 0.8328, 0.4993, 0.0561], ["Si", 0.9997, 0.8334, 0.056], ["Si", 0.999, 0.3331, 0.0557], ["C", 0.1667, 0.5, 0.0702], ["C", 0.3333, 0.8333, 0.0702], ["C", 0.1667, 1.0, 0.0702], ["C", 0.3333, 0.3333, 0.0702], ["C", 0.5, 0.6667, 0.0702], ["C", 0.5, 0.1667, 0.0702], ["C", 0.6667, 0.5, 0.0702], ["C", 0.8333, 0.8333, 0.0702], ["C", 0.6667, 1.0, 0.0702], ["C", 0.8333, 0.3333, 0.0702], ["C", 0.0, 0.6667, 0.0702], ["C", 0.0, 0.1667, 0.0702], ["Si", 0.1667, 0.5, 0.1125], ["Si", 0.3333, 0.8333, 0.1125], ["Si", 0.1667, 1.0, 0.1125], ["Si", 0.3333, 0.3333, 0.1125], ["Si", 0.5, 0.6667, 0.1125], ["Si", 0.5, 0.1667, 0.1125], ["Si", 0.6667, 0.5, 0.1125], ["Si", 0.8333, 0.8333, 0.1125], ["Si", 0.6667, 1.0, 0.1125], ["Si", 0.8333, 0.3333, 0.1125], ["Si", 0.0, 0.6667, 0.1125], ["Si", 0.0, 0.1667, 0.1125], ["C", 0.1667, 0.6667, 0.1266], ["C", 0.3333, 0.0, 0.1266], ["C", 0.1667, 0.1667, 0.1266], ["C", 0.3333, 0.5, 0.1266], ["C", 0.5, 0.8333, 0.1266], ["C", 0.5, 0.3333, 0.1266], ["C", 0.6667, 0.6667, 0.1266], ["C", 0.8333, 0.0, 0.1266], ["C", 0.6667, 0.1667, 0.1266], ["C", 0.8333, 0.5, 0.1266], ["C", 0.0, 0.8333, 0.1266], ["C", 0.0, 0.3333, 0.1266], ["Si", 0.1667, 0.6667, 0.1688], ["Si", 0.3333, 0.0, 0.1688], ["Si", 0.1667, 0.1667, 0.1688], ["Si", 0.3333, 0.5, 0.1688], ["Si", 0.5, 0.8333, 0.1688], ["Si", 0.5, 0.3333, 0.1688], ["Si", 0.6667, 0.6667, 0.1688], ["Si", 0.8333, 0.0, 0.1688], ["Si", 0.6667, 0.1667, 0.1688], ["Si", 0.8333, 0.5, 0.1688], ["Si", 0.0, 0.8333, 0.1688], ["Si", 0.0, 0.3333, 0.1688], ["C", 1.0, 0.5, 0.1827], ["C", 0.1667, 0.8333, 0.1827], ["C", 0.0, 0.0, 0.1827], ["C", 0.1667, 0.3333, 0.1827], ["C", 0.3333, 0.6667, 0.1827], ["C", 0.3333, 0.1667, 0.1827], ["C", 0.5, 0.5, 0.1827], ["C", 0.6667, 0.8333, 0.1827], ["C", 0.5, 1.0, 0.1827], ["C", 0.6667, 0.3333, 0.1827], ["C", 0.8333, 0.6667, 0.1827], ["C", 0.8333, 0.1667, 0.1827], ["Si", 1.0, 0.5, 0.225], ["Si", 0.1667, 0.8333, 0.225], ["Si", 0.0, 0.0, 0.225], ["Si", 0.1667, 0.3333, 0.225], ["Si", 0.3333, 0.6667, 0.225], ["Si", 0.3333, 0.1667, 0.225], ["Si", 0.5, 0.5, 0.225], ["Si", 0.6667, 0.8333, 0.225], ["Si", 0.5, 1.0, 0.225], ["Si", 0.6667, 0.3333, 0.225], ["Si", 0.8333, 0.6667, 0.225], ["Si", 0.8333, 0.1667, 0.225], ["C", 0.1667, 0.6667, 0.2391], ["C", 0.3333, 0.0, 0.2391], ["C", 0.1667, 0.1667, 0.2391], ["C", 0.3333, 0.5, 0.2391], ["C", 0.5, 0.8333, 0.2391], ["C", 0.5, 0.3333, 0.2391], ["C", 0.6667, 0.6667, 0.2391], ["C", 0.8333, 0.0, 0.2391], ["C", 0.6667, 0.1667, 0.2391], ["C", 0.8333, 0.5, 0.2391], ["C", 0.0, 0.8333, 0.2391], ["C", 0.0, 0.3333, 0.2391], ["H", 0.1667, 0.6667, 0.263], ["H", 0.3333, 0.0, 0.263], ["H", 0.1667, 0.1667, 0.263], ["H", 0.3333, 0.5, 0.263], ["H", 0.5, 0.8333, 0.263], ["H", 0.5, 0.3333, 0.263], ["H", 0.6667, 0.6667, 0.263], ["H", 0.8333, 0.0, 0.263], ["H", 0.6667, 0.1667, 0.263], ["H", 0.8333, 0.5, 0.263], ["H", 0.0, 0.8333, 0.263], ["H", 0.0, 0.3333, 0.263], ["O", 0.2619, 0.2963, 0.8636], ["O", 0.4297, 0.335, 0.8097], ["Al", 0.482, 0.1603, 0.9448], ["O", 0.6509, 0.5467, 0.7029], ["Al", 0.7244, 0.11, 0.8144], ["N", 0.6486, 0.3368, 0.9586], ["N", 0.0999, 0.4587, 0.7555], ["Al", 0.8886, 0.5958, 0.817], ["O", 0.548, 0.2598, 0.851], ["N", 0.7272, 0.0555, 0.7039], ["Si", 0.1896, 0.6999, 0.836], ["N", 0.7883, 0.2833, 0.7506], ["Si", 0.3209, 0.8195, 0.9485], ["Al", 0.9415, 0.3399, 0.7764], ["Si", 0.6937, 0.8926, 0.7185], ["Al", 0.5036, 0.6863, 0.6687], ["O", 0.5746, 0.1153, 0.7982], ["O", 0.3405, 0.341, 0.9216], ["N", 0.3977, 0.533, 0.7651], ["Al", 0.1801, 0.6639, 0.666], ["O", 0.984, 0.9806, 0.6507], ["Al", 0.0342, 0.5221, 0.724], ["O", 0.7784, 0.2304, 0.8475], ["O", 0.5336, 0.4704, 0.8729], ["O", 0.8312, 0.4997, 0.8525], ["N", 0.4666, 0.9872, 0.9592], ["O", 0.1258, 0.975, 0.8672], ["Al", 0.1476, 0.3103, 0.8917], ["O", 0.2871, 0.7806, 0.9146], ["O", 0.2596, 0.6459, 0.8117], ["O", 0.0308, 0.033, 0.9648], ["O", 0.1026, 0.1393, 0.9097], ["O", 0.4873, 0.5054, 0.9657], ["O", 0.3311, 0.1226, 0.6508], ["Al", 0.5505, 0.5193, 0.7829], ["O", 0.8137, 0.8525, 0.807], ["O", 0.0277, 0.5276, 0.6478], ["N", 0.3947, 0.8436, 0.7629], ["O", 0.3621, 0.2726, 0.7105], ["O", 0.9783, 0.2761, 0.8791], ["Al", 0.9846, 0.971, 0.6899], ["O", 0.8887, 0.1685, 0.7944], ["Al", 0.9993, 0.269, 0.6742], ["Al", 0.67, 0.0201, 0.6649], ["O", 0.2109, 0.8398, 0.6494], ["O", 0.1887, 0.3377, 0.9646], ["O", 0.3293, 0.1619, 0.9638], ["Al", 0.2516, 0.2815, 0.8238], ["N", 0.6588, 0.6334, 0.9174], ["Si", 0.5866, 0.6425, 0.8852], ["N", 0.8142, 0.8324, 0.7087], ["Al", 0.1807, 0.177, 0.9461], ["O", 0.6984, 0.5481, 0.8113], ["Al", 0.4938, 0.2546, 0.7297], ["Al", 0.3926, 0.6846, 0.7846], ["O", 0.1116, 0.5671, 0.8637], ["Al", 0.8243, 0.3407, 0.9433], ["Si", 0.7839, 0.6635, 0.7235], ["Al", 0.4025, 0.3014, 0.8881], ["O", 0.1285, 0.0952, 0.8147], ["O", 0.3346, 0.6699, 0.9629], ["Al", 0.3299, 0.4872, 0.942], ["O", 0.5407, 0.6883, 0.8077], ["Al", 0.142, 0.9447, 0.8288], ["O", 0.7017, 0.7179, 0.857], ["Si", 0.6752, 0.7997, 0.8287], ["O", 0.2175, 0.483, 0.9108], ["Al", 0.6285, 0.2099, 0.8822], ["Si", 0.1915, 0.1742, 0.7189], ["Si", 0.8031, 0.8518, 0.7706], ["Si", 0.7586, 0.2264, 0.715], ["Al", 0.0463, 0.13, 0.7827], ["N", 0.6608, 0.9472, 0.8382], ["O", 0.6064, 0.3996, 0.7594], ["N", 0.1931, 0.6583, 0.7048], ["Si", 0.778, 0.4353, 0.7572], ["O", 0.3449, 0.6706, 0.6489], ["O", 0.1467, 0.3446, 0.6495], ["O", 0.9222, 0.347, 0.6987], ["N", 0.8831, 0.5772, 0.7333], ["Si", 0.0135, 0.9789, 0.8907], ["O", 0.524, 0.7768, 0.704], ["Al", 0.9204, 0.4063, 0.869], ["O", 0.9655, 0.964, 0.7634], ["O", 0.7076, 0.8436, 0.9627], ["Si", 0.4157, 0.9965, 0.7778], ["N", 0.4675, 0.7011, 0.8829], ["O", 0.7287, 0.6801, 0.7591], ["O", 0.3712, 0.9599, 0.6994], ["O", 0.6619, 0.3579, 0.6489], ["O", 0.6506, 0.8455, 0.6492], ["O", 0.8254, 0.1924, 0.961], ["O", 0.7932, 0.3424, 0.903], ["O", 0.6237, 0.2492, 0.7059], ["Si", 0.222, 0.4053, 0.7642], ["O", 0.6228, 0.0437, 0.888], ["Al", 0.8023, 0.7881, 0.9384], ["O", 0.6906, 0.8977, 0.7555], ["Al", 0.4723, 0.195, 0.8143], ["N", 0.068, 0.7485, 0.8235], ["O", 0.8191, 0.6553, 0.6494], ["O", 0.8382, 0.1645, 0.6485], ["O", 0.9547, 0.8594, 0.9163], ["O", 0.9732, 0.4857, 0.9618], ["Al", 0.6499, 0.4619, 0.8463], ["Al", 0.2745, 0.6489, 0.8896], ["Al", 0.6691, 0.507, 0.6665], ["O", 0.136, 0.0049, 0.7107], ["O", 0.3239, 0.012, 0.8095], ["O", 0.8687, 0.4604, 0.7907], ["O", 0.1807, 0.8166, 0.9645], ["O", 0.8824, 0.9909, 0.8762], ["N", 0.5096, 0.0088, 0.6485], ["N", 0.169, 0.2337, 0.7522], ["Al", 0.8055, 0.0957, 0.8697], ["O", 0.3252, 0.8182, 0.8574], ["O", 0.4806, 0.2, 0.9057], ["Si", 0.3619, 0.9973, 0.6654], ["O", 0.0532, 0.1686, 0.6965], ["Al", 0.3482, 0.8113, 0.7216], ["Al", 0.5102, 0.8775, 0.8668], ["Al", 0.6414, 0.509, 0.9463], ["O", 0.5186, 0.5373, 0.6507], ["O", 0.1639, 0.3439, 0.801], ["O", 0.4119, 0.1132, 0.7562], ["O", 0.8071, 0.652, 0.9643]]}, "structure_after_r2scan": {"lattice_angstrom": [[9.228, 5.328, 0.0], [-9.228, 5.328, 0.0], [0.0, 0.0, 44.756]], "sites_fractional": [["Si", 0.0021, 0.503, 0.6119], ["Si", 0.173, 0.8342, 0.6114], ["Si", 0.9984, 0.9956, 0.6149], ["Si", 0.1633, 0.3329, 0.6139], ["Si", 0.3364, 0.6668, 0.6106], ["Si", 0.3328, 0.1592, 0.6145], ["Si", 0.5005, 0.5031, 0.6123], ["Si", 0.6673, 0.835, 0.611], ["Si", 0.5033, 0.002, 0.6107], ["Si", 0.6675, 0.3367, 0.613], ["Si", 0.8341, 0.6647, 0.6135], ["Si", 0.8371, 0.1693, 0.6109], ["C", 0.1704, 0.6679, 0.5976], ["C", 0.3352, 0.9997, 0.5972], ["C", 0.167, 0.1649, 0.601], ["C", 0.3326, 0.4979, 0.5989], ["C", 0.5011, 0.8331, 0.5971], ["C", 0.4965, 0.3318, 0.5999], ["C", 0.6682, 0.668, 0.5984], ["C", 0.8351, 0.0001, 0.5986], ["C", 0.67, 0.1699, 0.5982], ["C", 0.8348, 0.5005, 0.5981], ["C", 0.0025, 0.8319, 0.5999], ["C", 0.0009, 0.335, 0.598], ["Si", 0.1674, 0.6673, 0.5557], ["Si", 0.3334, 0.0002, 0.5557], ["Si", 0.1669, 0.1664, 0.5575], ["Si", 0.3333, 0.4993, 0.5563], ["Si", 0.5001, 0.8333, 0.5555], ["Si", 0.4988, 0.3332, 0.5569], ["Si", 0.6671, 0.6671, 0.5562], ["Si", 0.8339, 0.9999, 0.5562], ["Si", 0.6678, 0.1683, 0.5561], ["Si", 0.8336, 0.5, 0.5563], ["Si", 0.0007, 0.8332, 0.5569], ["Si", 0.9998, 0.3337, 0.5561], ["C", 0.1667, 0.5, 0.5421], ["C", 0.3333, 0.8333, 0.5421], ["C", 0.1667, 1.0, 0.5421], ["C", 0.3333, 0.3333, 0.5421], ["C", 0.5, 0.6667, 0.5421], ["C", 0.5, 0.1667, 0.5421], ["C", 0.6667, 0.5, 0.5421], ["C", 0.8333, 0.8333, 0.5421], ["C", 0.6667, 1.0, 0.5421], ["C", 0.8333, 0.3333, 0.5421], ["C", 0.0, 0.6667, 0.5421], ["C", 0.0, 0.1667, 0.5421], ["Si", 0.1667, 0.5, 0.4998], ["Si", 0.3333, 0.8333, 0.4998], ["Si", 0.1667, 1.0, 0.4998], ["Si", 0.3333, 0.3333, 0.4998], ["Si", 0.5, 0.6667, 0.4998], ["Si", 0.5, 0.1667, 0.4998], ["Si", 0.6667, 0.5, 0.4998], ["Si", 0.8333, 0.8333, 0.4998], ["Si", 0.6667, 1.0, 0.4998], ["Si", 0.8333, 0.3333, 0.4998], ["Si", 0.0, 0.6667, 0.4998], ["Si", 0.0, 0.1667, 0.4998], ["C", 0.1667, 0.6667, 0.4857], ["C", 0.3333, 0.0, 0.4857], ["C", 0.1667, 0.1667, 0.4857], ["C", 0.3333, 0.5, 0.4857], ["C", 0.5, 0.8333, 0.4857], ["C", 0.5, 0.3333, 0.4857], ["C", 0.6667, 0.6667, 0.4857], ["C", 0.8333, 0.0, 0.4857], ["C", 0.6667, 0.1667, 0.4857], ["C", 0.8333, 0.5, 0.4857], ["C", 0.0, 0.8333, 0.4857], ["C", 0.0, 0.3333, 0.4857], ["Si", 0.1667, 0.6667, 0.4435], ["Si", 0.3333, 0.0, 0.4435], ["Si", 0.1667, 0.1667, 0.4435], ["Si", 0.3333, 0.5, 0.4435], ["Si", 0.5, 0.8333, 0.4435], ["Si", 0.5, 0.3333, 0.4435], ["Si", 0.6667, 0.6667, 0.4435], ["Si", 0.8333, 0.0, 0.4435], ["Si", 0.6667, 0.1667, 0.4435], ["Si", 0.8333, 0.5, 0.4435], ["Si", 0.0, 0.8333, 0.4435], ["Si", 0.0, 0.3333, 0.4435], ["C", 1.0, 0.5, 0.4296], ["C", 0.1667, 0.8333, 0.4296], ["C", 0.0, 0.0, 0.4296], ["C", 0.1667, 0.3333, 0.4296], ["C", 0.3333, 0.6667, 0.4296], ["C", 0.3333, 0.1667, 0.4296], ["C", 0.5, 0.5, 0.4296], ["C", 0.6667, 0.8333, 0.4296], ["C", 0.5, 1.0, 0.4296], ["C", 0.6667, 0.3333, 0.4296], ["C", 0.8333, 0.6667, 0.4296], ["C", 0.8333, 0.1667, 0.4296], ["Si", 1.0, 0.5, 0.3873], ["Si", 0.1667, 0.8333, 0.3873], ["Si", 0.0, 0.0, 0.3873], ["Si", 0.1667, 0.3333, 0.3873], ["Si", 0.3333, 0.6667, 0.3873], ["Si", 0.3333, 0.1667, 0.3873], ["Si", 0.5, 0.5, 0.3873], ["Si", 0.6667, 0.8333, 0.3873], ["Si", 0.5, 1.0, 0.3873], ["Si", 0.6667, 0.3333, 0.3873], ["Si", 0.8333, 0.6667, 0.3873], ["Si", 0.8333, 0.1667, 0.3873], ["C", 0.1667, 0.6667, 0.3732], ["C", 0.3333, 0.0, 0.3732], ["C", 0.1667, 0.1667, 0.3732], ["C", 0.3333, 0.5, 0.3732], ["C", 0.5, 0.8333, 0.3732], ["C", 0.5, 0.3333, 0.3732], ["C", 0.6667, 0.6667, 0.3732], ["C", 0.8333, 0.0, 0.3732], ["C", 0.6667, 0.1667, 0.3732], ["C", 0.8333, 0.5, 0.3732], ["C", 0.0, 0.8333, 0.3732], ["C", 0.0, 0.3333, 0.3732], ["H", 0.1667, 0.6667, 0.3493], ["H", 0.3333, 0.0, 0.3493], ["H", 0.1667, 0.1667, 0.3493], ["H", 0.3333, 0.5, 0.3493], ["H", 0.5, 0.8333, 0.3493], ["H", 0.5, 0.3333, 0.3493], ["H", 0.6667, 0.6667, 0.3493], ["H", 0.8333, 0.0, 0.3493], ["H", 0.6667, 0.1667, 0.3493], ["H", 0.8333, 0.5, 0.3493], ["H", 0.0, 0.8333, 0.3493], ["H", 0.0, 0.3333, 0.3493], ["Si", 0.9945, 0.496, 0.998], ["Si", 0.1651, 0.8287, 0.0002], ["Si", 0.002, 0.0041, 0.9999], ["Si", 0.1651, 0.3317, 0.0015], ["Si", 0.3323, 0.665, 0.0011], ["Si", 0.3297, 0.1624, 0.0018], ["Si", 0.4954, 0.5003, 0.0025], ["Si", 0.674, 0.8348, 0.998], ["Si", 0.4947, 0.9951, 0.9979], ["Si", 0.6621, 0.3323, 0.9991], ["Si", 0.8287, 0.663, 0.0008], ["Si", 0.8303, 0.168, 0.9973], ["C", 0.1631, 0.6616, 0.0138], ["C", 0.3307, 0.9969, 0.0145], ["C", 0.1674, 0.1674, 0.0153], ["C", 0.3298, 0.4995, 0.0149], ["C", 0.5019, 0.8322, 0.0124], ["C", 0.4969, 0.332, 0.0141], ["C", 0.6644, 0.6656, 0.0148], ["C", 0.834, 0.0032, 0.0131], ["C", 0.6614, 0.1639, 0.0124], ["C", 0.8302, 0.4975, 0.0137], ["C", 0.9981, 0.8317, 0.0127], ["C", 0.9981, 0.3319, 0.0131], ["Si", 0.1655, 0.6651, 0.056], ["Si", 0.3331, 0.9996, 0.0563], ["Si", 0.1667, 0.1668, 0.0568], ["Si", 0.3325, 0.5004, 0.0569], ["Si", 0.5012, 0.8341, 0.0555], ["Si", 0.5001, 0.3331, 0.0564], ["Si", 0.6666, 0.6673, 0.0565], ["Si", 0.8334, 0.0014, 0.0555], ["Si", 0.6657, 0.1661, 0.0553], ["Si", 0.8327, 0.4992, 0.0559], ["Si", 0.9997, 0.8332, 0.0557], ["Si", 0.9992, 0.333, 0.0556], ["C", 0.1667, 0.5, 0.0702], ["C", 0.3333, 0.8333, 0.0702], ["C", 0.1667, 1.0, 0.0702], ["C", 0.3333, 0.3333, 0.0702], ["C", 0.5, 0.6667, 0.0702], ["C", 0.5, 0.1667, 0.0702], ["C", 0.6667, 0.5, 0.0702], ["C", 0.8333, 0.8333, 0.0702], ["C", 0.6667, 1.0, 0.0702], ["C", 0.8333, 0.3333, 0.0702], ["C", 0.0, 0.6667, 0.0702], ["C", 0.0, 0.1667, 0.0702], ["Si", 0.1667, 0.5, 0.1125], ["Si", 0.3333, 0.8333, 0.1125], ["Si", 0.1667, 1.0, 0.1125], ["Si", 0.3333, 0.3333, 0.1125], ["Si", 0.5, 0.6667, 0.1125], ["Si", 0.5, 0.1667, 0.1125], ["Si", 0.6667, 0.5, 0.1125], ["Si", 0.8333, 0.8333, 0.1125], ["Si", 0.6667, 1.0, 0.1125], ["Si", 0.8333, 0.3333, 0.1125], ["Si", 0.0, 0.6667, 0.1125], ["Si", 0.0, 0.1667, 0.1125], ["C", 0.1667, 0.6667, 0.1266], ["C", 0.3333, 0.0, 0.1266], ["C", 0.1667, 0.1667, 0.1266], ["C", 0.3333, 0.5, 0.1266], ["C", 0.5, 0.8333, 0.1266], ["C", 0.5, 0.3333, 0.1266], ["C", 0.6667, 0.6667, 0.1266], ["C", 0.8333, 0.0, 0.1266], ["C", 0.6667, 0.1667, 0.1266], ["C", 0.8333, 0.5, 0.1266], ["C", 0.0, 0.8333, 0.1266], ["C", 0.0, 0.3333, 0.1266], ["Si", 0.1667, 0.6667, 0.1688], ["Si", 0.3333, 0.0, 0.1688], ["Si", 0.1667, 0.1667, 0.1688], ["Si", 0.3333, 0.5, 0.1688], ["Si", 0.5, 0.8333, 0.1688], ["Si", 0.5, 0.3333, 0.1688], ["Si", 0.6667, 0.6667, 0.1688], ["Si", 0.8333, 0.0, 0.1688], ["Si", 0.6667, 0.1667, 0.1688], ["Si", 0.8333, 0.5, 0.1688], ["Si", 0.0, 0.8333, 0.1688], ["Si", 0.0, 0.3333, 0.1688], ["C", 1.0, 0.5, 0.1827], ["C", 0.1667, 0.8333, 0.1827], ["C", 0.0, 0.0, 0.1827], ["C", 0.1667, 0.3333, 0.1827], ["C", 0.3333, 0.6667, 0.1827], ["C", 0.3333, 0.1667, 0.1827], ["C", 0.5, 0.5, 0.1827], ["C", 0.6667, 0.8333, 0.1827], ["C", 0.5, 1.0, 0.1827], ["C", 0.6667, 0.3333, 0.1827], ["C", 0.8333, 0.6667, 0.1827], ["C", 0.8333, 0.1667, 0.1827], ["Si", 1.0, 0.5, 0.225], ["Si", 0.1667, 0.8333, 0.225], ["Si", 0.0, 0.0, 0.225], ["Si", 0.1667, 0.3333, 0.225], ["Si", 0.3333, 0.6667, 0.225], ["Si", 0.3333, 0.1667, 0.225], ["Si", 0.5, 0.5, 0.225], ["Si", 0.6667, 0.8333, 0.225], ["Si", 0.5, 1.0, 0.225], ["Si", 0.6667, 0.3333, 0.225], ["Si", 0.8333, 0.6667, 0.225], ["Si", 0.8333, 0.1667, 0.225], ["C", 0.1667, 0.6667, 0.2391], ["C", 0.3333, 0.0, 0.2391], ["C", 0.1667, 0.1667, 0.2391], ["C", 0.3333, 0.5, 0.2391], ["C", 0.5, 0.8333, 0.2391], ["C", 0.5, 0.3333, 0.2391], ["C", 0.6667, 0.6667, 0.2391], ["C", 0.8333, 0.0, 0.2391], ["C", 0.6667, 0.1667, 0.2391], ["C", 0.8333, 0.5, 0.2391], ["C", 0.0, 0.8333, 0.2391], ["C", 0.0, 0.3333, 0.2391], ["H", 0.1667, 0.6667, 0.263], ["H", 0.3333, 0.0, 0.263], ["H", 0.1667, 0.1667, 0.263], ["H", 0.3333, 0.5, 0.263], ["H", 0.5, 0.8333, 0.263], ["H", 0.5, 0.3333, 0.263], ["H", 0.6667, 0.6667, 0.263], ["H", 0.8333, 0.0, 0.263], ["H", 0.6667, 0.1667, 0.263], ["H", 0.8333, 0.5, 0.263], ["H", 0.0, 0.8333, 0.263], ["H", 0.0, 0.3333, 0.263], ["O", 0.2586, 0.2872, 0.8633], ["O", 0.4258, 0.3239, 0.8096], ["Al", 0.4803, 0.1548, 0.9446], ["O", 0.6457, 0.5391, 0.7026], ["Al", 0.7221, 0.1007, 0.8141], ["N", 0.6474, 0.3314, 0.9588], ["N", 0.0968, 0.4474, 0.7548], ["Al", 0.8854, 0.5871, 0.8168], ["O", 0.5441, 0.2506, 0.851], ["N", 0.7262, 0.0476, 0.7039], ["Si", 0.1873, 0.6918, 0.8359], ["N", 0.7856, 0.2748, 0.7506], ["Si", 0.3206, 0.815, 0.9481], ["Al", 0.9391, 0.331, 0.7763], ["Si", 0.6915, 0.884, 0.7184], ["Al", 0.5016, 0.683, 0.6683], ["O", 0.5708, 0.1043, 0.7982], ["O", 0.339, 0.3353, 0.9212], ["N", 0.3944, 0.5226, 0.7647], ["Al", 0.1775, 0.659, 0.6659], ["O", 0.9804, 0.9755, 0.6504], ["Al", 0.033, 0.5152, 0.7239], ["O", 0.7753, 0.2217, 0.8471], ["O", 0.5308, 0.4622, 0.8726], ["O", 0.8269, 0.4893, 0.8522], ["N", 0.4658, 0.9823, 0.9591], ["O", 0.1243, 0.9678, 0.8673], ["Al", 0.1452, 0.3036, 0.8913], ["O", 0.286, 0.775, 0.9144], ["O", 0.2575, 0.6371, 0.8117], ["O", 0.0297, 0.03, 0.9646], ["O", 0.1011, 0.1331, 0.9096], ["O", 0.4858, 0.5007, 0.9654], ["O", 0.329, 0.118, 0.6507], ["Al", 0.5467, 0.5092, 0.7826], ["O", 0.8113, 0.8419, 0.8067], ["O", 0.0246, 0.5247, 0.6477], ["N", 0.3921, 0.8332, 0.7628], ["O", 0.3583, 0.2592, 0.7102], ["O", 0.9753, 0.268, 0.8791], ["Al", 0.9796, 0.9625, 0.6895], ["O", 0.886, 0.1587, 0.794], ["Al", 0.9979, 0.2626, 0.6743], ["Al", 0.6675, 0.0153, 0.665], ["O", 0.2099, 0.8356, 0.6492], ["O", 0.1883, 0.3337, 0.9644], ["O", 0.3282, 0.158, 0.9637], ["Al", 0.2478, 0.271, 0.8235], ["N", 0.6561, 0.6266, 0.9171], ["Si", 0.5839, 0.6345, 0.8848], ["N", 0.8105, 0.8225, 0.7084], ["Al", 0.1797, 0.173, 0.9458], ["O", 0.6948, 0.5386, 0.811], ["Al", 0.4906, 0.2436, 0.7298], ["Al", 0.3896, 0.6742, 0.7844], ["O", 0.1087, 0.5581, 0.8635], ["Al", 0.8238, 0.3365, 0.9432], ["Si", 0.7797, 0.6532, 0.7234], ["Al", 0.3998, 0.2937, 0.8878], ["O", 0.1255, 0.0843, 0.8146], ["O", 0.3332, 0.6652, 0.9628], ["Al", 0.329, 0.4819, 0.9415], ["O", 0.5383, 0.6789, 0.8075], ["Al", 0.1393, 0.9343, 0.8289], ["O", 0.6993, 0.7088, 0.8567], ["Si", 0.6728, 0.7904, 0.8284], ["O", 0.216, 0.4766, 0.9105], ["Al", 0.6266, 0.2019, 0.8819], ["Si", 0.1877, 0.1625, 0.7187], ["Si", 0.8005, 0.8414, 0.7704], ["Si", 0.7564, 0.218, 0.7152], ["Al", 0.0429, 0.1188, 0.7826], ["N", 0.659, 0.9382, 0.8379], ["O", 0.6036, 0.3899, 0.759], ["N", 0.1919, 0.6505, 0.7046], ["Si", 0.7755, 0.4267, 0.7569], ["O", 0.3425, 0.6667, 0.6487], ["O", 0.1451, 0.3397, 0.6496], ["O", 0.9194, 0.339, 0.6987], ["N", 0.8791, 0.5669, 0.7325], ["Si", 0.0115, 0.9724, 0.8906], ["O", 0.5216, 0.7714, 0.7036], ["Al", 0.9168, 0.3972, 0.8687], ["O", 0.9629, 0.9531, 0.7631], ["O", 0.7054, 0.8393, 0.9627], ["Si", 0.412, 0.9855, 0.7777], ["N", 0.4648, 0.693, 0.8823], ["O", 0.7247, 0.6699, 0.7588], ["O", 0.368, 0.9535, 0.6995], ["O", 0.6591, 0.3539, 0.6486], ["O", 0.648, 0.8418, 0.6488], ["O", 0.8236, 0.1885, 0.9613], ["O", 0.7905, 0.3347, 0.9029], ["O", 0.6208, 0.239, 0.7059], ["Si", 0.2188, 0.3944, 0.7638], ["O", 0.6211, 0.036, 0.8879], ["Al", 0.7979, 0.7824, 0.938], ["O", 0.6884, 0.8877, 0.7553], ["Al", 0.4692, 0.1848, 0.8142], ["N", 0.0651, 0.7392, 0.8234], ["O", 0.816, 0.6505, 0.6494], ["O", 0.8363, 0.1595, 0.6486], ["O", 0.9514, 0.8532, 0.9162], ["O", 0.9718, 0.4817, 0.9619], ["Al", 0.6461, 0.4528, 0.8459], ["Al", 0.2725, 0.6425, 0.8892], ["Al", 0.6654, 0.502, 0.6662], ["O", 0.1306, 0.9934, 0.71], ["O", 0.3209, 0.0015, 0.8095], ["O", 0.8667, 0.4524, 0.7904], ["O", 0.1807, 0.8128, 0.9642], ["O", 0.8809, 0.9843, 0.8759], ["N", 0.5077, 0.0052, 0.6486], ["N", 0.1657, 0.2224, 0.752], ["Al", 0.8032, 0.0879, 0.8693], ["O", 0.3235, 0.8109, 0.8571], ["O", 0.4787, 0.1932, 0.9055], ["Si", 0.36, 0.9929, 0.6655], ["O", 0.0507, 0.1603, 0.6964], ["Al", 0.3447, 0.8043, 0.7218], ["Al", 0.5085, 0.8701, 0.8666], ["Al", 0.6395, 0.5032, 0.946], ["O", 0.5155, 0.5333, 0.6503], ["O", 0.1601, 0.3322, 0.8005], ["O", 0.4086, 0.1025, 0.7561], ["O", 0.8041, 0.6478, 0.9641]]}, "definitions": "The barrier for holes is the channel's valence edge less the insulator's, and that for electrons is the insulator's conduction edge less the channel's. By our own rule, the glass's valence edge passes over one filled level for every 20 anions, which in oxides usually puts it 0.2 to 0.7 eV under the highest, and with nitrogen can put it further. Its conduction edge passes over up to as many empty levels that are spread over fewer than ten atoms.", "run_times": ["r²SCAN and HSE06 on the channel's crystal (8 atoms): 8 s on 16 vCPUs (Intel Xeon).", "melt, quench and vibrations of the glass with PET-MAD, 6 runs (125 atoms): 2,406 to 3,298 s each on 4 vCPUs (AMD EPYC).", "r²SCAN relaxation of the glass in the DFT code, 6 runs (125 atoms): 117 to 375 s each on 16 vCPUs (AMD EPYC, Intel Xeon).", "levels of the glass in the DFT code, once with HSE06 and twice with dielectric-dependent PBE0, 6 runs (125 atoms): 243 to 320 s each on 16 vCPUs (AMD EPYC, Intel Xeon).", "melt and quench of the insulator on the channel with PET-MAD, 10 runs (294 atoms): 1,476 to 3,070 s each on 16 vCPUs (AMD EPYC).", "r²SCAN relaxation of the stack in the DFT code, 10 runs (390 atoms): 144 to 233 s each on 16 vCPUs (AMD EPYC, Intel Xeon)."]}